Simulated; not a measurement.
{"formula": "BiMg2O2(PO4)", "space_group": "Pnma", "property": "point defect", "of": {"defect": "Bi on Mg's site", "site": ["Mg", "4c", 0.4058, 0.25, 0.7984]}, "method": {"name": "HSE06 supercell at one k-point, with the atoms held where r²SCAN left them after a search in PBEsol, and corrected for its size", "program": "VASP 6.6.1, with our DFT code for the band gap and the permittivities, and pydefect 0.10.1 for the correction"}, "notes": ["Only the nearest neighbours are listed, so longer bonds may be left out.", "In such a compound of Bi, HSE06's gap may be too wide as well as too narrow, and the levels' depths err with it.", "The remaining notes are on the crystal's structure and ground state.", "With spin–orbit coupling a gap in r²SCAN is usually too narrow, so it needn't be nearer the real one than the gap without."], "caution": "The crystal's structure or ground state is in some doubt; see the notes after the results.", "structure": {"cell": {"a": 11.901, "b": 5.286, "c": 7.808}, "sites": [["Bi", "4c", 0.0971, 0.25, 0.0088], ["Mg", "4c", 0.4011, 0.25, 0.1906], ["Mg", "4c", 0.4058, 0.25, 0.7984], ["P", "4c", 0.1983, 0.25, 0.4823], ["O", "4c", 0.2551, 0.25, 0.3068], ["O", "4c", 0.284, 0.25, 0.6274], ["O", "8d", 0.0045, 0.5019, 0.8281], ["O", "8d", 0.1245, 0.0077, 0.4946]], "relaxed_in": "r²SCAN", "starting_structure": "a calculated one from the Materials Project"}, "values": {"host_band_gap_eV": 5.08, "stable_charges": [1, -1], "further_charges_may_be_stable": true, "transition_levels": [{"charges": "+1/-1", "above_valence_band_eV": 4.22, "below_conduction_band_eV": 0.86}]}, "ground_state": {"method": "r²SCAN", "program": "our DFT code", "energy_above_hull_meV_per_atom": 0, "magnetic_order": "none"}, "notes_on_the_results": {"notes": ["Charges from +3 to −3 were calculated, in a supercell of 80 atoms whose images lie 9.4 Å apart. There, at one mean-value k-point, away from Γ, VASP relaxed 28 defect structures with PBEsol, and then, with r²SCAN, the best at each charge that the defect held. A relaxation stops, often at its first step in the second functional, once it is predicted to gain under 4 meV more in the first or 8 meV in the second, and that gain is counted. One that runs out of steps may have up to 50 meV left. The size correction (after Kumagai and Oba) uses a static permittivity of 7.6 to 16.2 by axis. Of two sites it is on the one that is lowest at a charge of +3, by 0.93 eV in PBEsol. Its other charges were started only there, and on another site its levels may differ.", "VASP then ran HSE06 on five of the defect's structures and on the perfect cell, with the atoms held. Those are the states that were stable in r²SCAN or might become so, and the hybrid hasn't tested any other charge. The valence-band top is the perfect cell's highest level, moved by r²SCAN's step from its k-point to the true top, and the gap of 5.1 eV is HSE06's by our DFT code. These values leave out spin–orbit coupling, which narrows the ground state's gap by 0.45 eV.", "As the Fermi level rises through the gap, the defect's charge goes from +1 to −1. (+1/−1) lies 4.22 eV above the valence-band top and 0.86 eV below the conduction-band bottom. It takes more than one electron at once, but there the charge 0 lies 0.06 eV higher, so near that a negative U isn't shown.", "Counting from the valence-band top, the study from r²SCAN's energies, in the same gap, has (+1/−1) at 4.14 eV.", "At a charge of +1, it has 5 O at 2.19 to 2.48 Å, where Mg had 5 O at 1.97 to 2.08 Å. At a charge of −1, it has 5 O at 2.25 to 2.62 Å, where Mg had 5 O at 1.97 to 2.08 Å (of which 2 O are now 2.75 Å away), and lies 0.8 Å off the site, and one O atom has moved 0.8 Å off its site.", "The remaining notes are on the crystal's structure and ground state.", "The ground state's band edges weren't searched for again with spin–orbit coupling, so its gap with that may be too wide.", "Without spin–orbit coupling, a wide gap in r²SCAN of an oxide of Bi is typically within about 10% of the measured edge of absorption."], "on_the_method": {"known_error": "This sort of defect wasn't checked systematically, but donors' levels deeper than 0.1 eV were 0.3 eV from measured ones on average, and anion vacancies' 0.5 eV."}}, "run_times": {"this_property": ["Our DFT code, r²SCAN single point (40 atoms, 24 k-points): 18 s on 4 vCPUs (AMD EPYC).", "Our DFT code, HSE06 single point with band energies (40 atoms, 18 k-points, bands at 3 k-points): 3.0 min on 16 vCPUs (AMD EPYC).", "Our DFT code, r²SCAN single point with band energies (40 atoms, 54 k-points, bands at 4 k-points): 22 s on 16 vCPUs (Intel Xeon).", "Our DFT code, r²SCAN DFPT Γ-point phonons, permittivity and Born charges with their ground state (40 atoms, 24 k-points, further k-points of its own for the field's response): 3.3 min on 16 vCPUs (AMD EPYC).", "pydefect, finite-size charge corrections, 34 runs: 2 to 3 s each on 4 vCPUs, summing to 70 s.", "Its runs, timed or not, include those on the perfect crystal, and the semilocal search for the defect's structures."]}}